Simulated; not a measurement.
{"formula": "Cs2ZnSiO4", "space_group": "Cmc2_1", "property": "spin–orbit splittings at the band edges", "method": {"name": "r²SCAN with spin–orbit coupling", "program": "dft", "known_error": "In our tests on 11 semiconductors with no atom heavier than tellurium, r²SCAN's split-off energies were typically 5% under the measured ones (in Carrier and Wei, arXiv:cond-mat/0403409), while its gaps are usually too narrow, and its spin splittings have had only one test against measurement (Sakano et al., arXiv:1205.3005)."}, "notes": ["The bands, and so the gap, were made self-consistent with spin–orbit coupling, with no atom moved.", "Coordinates of k are in the reciprocal axes of the conventional cell.", "The remaining notes are on the crystal's structure and ground state.", "The gap in r²SCAN is typically 20 to 30% too narrow, by our tests."], "values": {"r²SCAN_gap_without_the_coupling_eV": 4.12, "r²SCAN_gap_with_the_coupling_eV": 4.12, "valence_top_at": "near k = (0.02, 0.98, 0)", "conduction_bottom_at": "Γ", "valence_spin_splitting_meV": 3, "valence_spin_splitting_coefficient_α_eV_Å": 0.06, "conduction_spin_splitting_meV": 0, "conduction_spin_splitting_coefficient_α_eV_Å": "under 0.05"}, "structure": {"cell": {"a": 5.831, "b": 12.522, "c": 8.102}, "sites": [["Cs", "4a", 0, 0.0745, 0], ["Cs", "4a", 0, 0.408, 0.1435], ["Zn", "4a", 0, 0.208, 0.4181], ["Si", "4a", 0, 0.3008, 0.7059], ["O", "4a", 0, 0.1718, 0.6634], ["O", "4a", 0, 0.3552, 0.5197], ["O", "8b", 0.2277, 0.339, 0.8077]], "relaxed_in": "r²SCAN", "starting_structure": "a guess, made by putting other elements into another crystal's structure, and relaxing or resizing it with learned potentials"}, "ground_state": {"method": "r²SCAN", "program": "dft", "energy_above_hull_meV_per_atom": 0, "magnetic_order": "none"}, "notes_on_the_results": {"notes": ["Without the coupling, neither edge is a threefold level that lies clear of the other bands, so no split-off energy is given.", "Spins at the valence edge: the band's two branches lie 2.9 meV apart. The edge lies 0.025 Å⁻¹ from the zone-boundary point k = (0, 1, 0), where time reversal makes them meet, and under 1 meV higher than the band there. Near that point they part by 2αk, with a linear coefficient α of 0.06 eV Å along [1 0 0] and next to nothing across it. The spins keep mostly to one axis, along [0 1 0]. Their component along it makes up 99% of their squared length, with each direction of k weighted by its splitting squared. Rashba's pattern makes up 58% of the spins' squared length, with the same weights.", "Spins at the conduction edge: the band's two branches lie within 1 meV of each other. Near Γ they have no splitting that is linear in k, or one with a coefficient under 0.05 eV Å. The fit gives about 0.010, which is too small to be resolved here."]}, "run_times": {"this_property": ["r²SCAN+SOC single point with band energies (16 atoms, 45 k-points, with a search for the band edges over many further k-points): 2.2 min on 16 vCPUs (Intel Xeon)."]}}